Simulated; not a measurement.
{"formula": "Sm3Tl5", "space_group": "Cmcm", "property": "relaxed structure and formation energy", "method": {"name": "r²SCAN", "program": "our DFT code", "known_error": "On compounds of trivalent lanthanides with 4f in the core in our tests, it missed measured volumes by 1.5% and five formation enthalpies by 0.1 eV per atom on average. Its competing phases and elements may have used one too. Put on one zero, their energies agreed within 0.13 meV per atom in nine of ten, but about one magnetic run in fifty ended in another state."}, "notes": ["A learned potential took the relaxation's first steps, and DFT finished it. No distortion of lower symmetry was looked for, except any that an order of spins or orbitals brings, so the crystal may be unstable against one.", "The values with spin–orbit coupling rest on a further run, with no atom moved. All the others leave it out. In our tests on six compounds, our DFT code and VASP differed by 0.01 eV per atom on average in the coupling's effect on the formation energy. The coupling's change in the states at the Fermi level is from a coarse mesh of k-points, which in our tests left it up to 0.06 per eV per atom off.", "The hull is built from a list of measured and predicted phases of these elements, in the same method. Most of those were relaxed by a learned potential and then loosely by DFT, which in a few left the potential's cell as it was.", "The states at the Fermi level are averaged over about 0.1 eV.", "A label such as Sm1 counts that element's sites, in the structure's order.", "Our list of phases has no other structure of this formula, so none was compared.", "Sm is calculated as trivalent, with its 4f electrons held in the core, so their moment and levels are left out. Its PAW file is pslibrary's, regenerated with an added f projector that was set by agreement with VASP.", "Its values with spin–orbit coupling are our DFT code's without it, plus the changes that VASP finds in r²SCAN, since our DFT code can't add it with our PAW files that hold 4f electrons in the core."], "structure": {"cell": {"a": 10.158, "b": 8.235, "c": 10.56}, "sites": [["Sm", "4c", 0, 0.1233, 0.25], ["Sm", "8e", 0.2965, 0, 0], ["Tl", "4c", 0, 0.5076, 0.25], ["Tl", "8f", 0, 0.1938, 0.5413], ["Tl", "8g", 0.2179, 0.7931, 0.25]], "relaxed_in": "r²SCAN", "before_relaxation": {"source": "a calculated one from the Materials Project", "space_group": "Cmcm", "cell": {"a": 10.416, "b": 8.285, "c": 10.55}, "sites": [["Sm", "4c", 0, 0.1253, 0.25], ["Sm", "8e", 0.298, 0, 0], ["Tl", "4c", 0, 0.5027, 0.25], ["Tl", "8f", 0, 0.1942, 0.5498], ["Tl", "8g", 0.2263, 0.785, 0.25]]}}, "values": {"formation_energy_eV_per_atom": -0.473, "energy_above_hull_meV_per_atom": 0, "band_gap_eV": 0.0, "states_at_fermi_level_per_eV_per_atom": 0.5, "unenhanced_sommerfeld_coefficient_mJ_per_K2_per_mol_of_atoms": 1.17, "density_g_per_cm3": 11.08, "volume_Å3_per_atom": 27.61, "magnetic_order_without_4f_moments": "none", "formation_energy_with_spin_orbit_eV_per_atom": -0.514, "band_gap_with_spin_orbit_eV": 0.0, "states_at_fermi_level_with_spin_orbit_per_eV_per_atom": 0.48, "dimensions_of_bonding": 3, "is_polar": false, "nearest_neighbours_Å": {"Sm–Tl": 3.13, "Tl–Tl": 3.13}, "neighbours": {"Sm1": "9 Tl at 3.13 to 3.51 Å", "Sm2": "10 Tl at 3.24 to 3.58 Å", "Tl1": "5 Sm (1 at 3.17 and 4 at 3.35 Å) and 6 Tl (2 at 3.23, 2 at 3.30 and 2 at 3.37 Å)", "Tl2": "4 Tl (2 at 3.13, 1 at 3.30 and 1 at 3.31 Å) and 6 Sm at 3.13 to 3.44 Å", "Tl3": "4 Tl (2 at 3.13, 1 at 3.23 and 1 at 3.37 Å) and 6 Sm at 3.19 to 3.58 Å"}, "lowest_mixture_of_other_formulas": [{"formula": "SmTl2", "space_group": "Cmmm", "share_of_atoms": 0.562, "formation_energy_eV_per_atom": -0.417, "structure_is_from": "Alexandria"}, {"formula": "Sm3Tl4", "space_group": "R-3", "share_of_atoms": 0.438, "formation_energy_eV_per_atom": -0.479, "structure_is_from": "Alexandria"}], "energy_above_that_mixture_meV_per_atom": -29}, "notes_on_the_results": {"notes": ["The formation energy is relative to rhombohedral Sm (with weak antiferromagnetic 5d moments in r²SCAN; another order or stacking of that metal may lie slightly lower) and hcp Tl.", "Formation energies here have false steps from one lanthanide to the next. The energy above the hull mostly cancels these steps. These calculations overstate the lanthanides' contraction. In our r²SCAN tests against measured cells, insulators' volumes were typically 2% too large with Pr or Nd and 1 to 2% too small with Dy to Tm, against 0.5% too large with Y, La or Lu.", "No lower state came from starting with parallel or opposed spins.", "In r²SCAN the crystal came out without moments, but a metal with much Sm can have a lower state with weak 5d moments, as the element has. Its formation energy, and any height above the hull, would then be slightly too high."]}, "run_times": {"relaxation_and_ground_state": ["Our DFT code, r²SCAN single point, 2 runs (16 atoms): 21 s (96 k-points, light settings) and 38 s (32 k-points, spin-polarised) on 4 vCPUs (AMD EPYC).", "Our DFT code, r²SCAN single point, 9 runs: from 11 s to 28 s (both of those: 16 atoms, 96 k-points, spin-polarised, light settings) on 16 vCPUs, summing to 3.0 min.", "Our DFT code, r²SCAN relaxation (16 atoms, 96 k-points, 6 steps): 24 s on 16 vCPUs (AMD EPYC).", "Our DFT code, r²SCAN single point with band energies (16 atoms, 108 k-points, bands at 109 k-points): 24 s on 16 vCPUs (AMD EPYC)."]}}